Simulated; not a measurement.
{"formula": "CaSc2S4", "space_group": "Pnma", "property": "Seebeck coefficient against doping and temperature", "of": {"carriers": "electrons"}, "method": {"name": "Boltzmann equation at a constant relaxation time, on HSE06's bands with spin–orbit coupling, as our own script fitted them to its levels and r²SCAN's", "program": "The DFT code and BoltzTraP2 26.3.1", "known_error": "In our only tests with gaps over 1 eV in r²SCAN, on three oxides and TiCoSb, whose gaps reach 2.2 eV, it fell short of all 14 measured coefficients, typically by a third. Our checks add no k-points between the lines that a note describes, so a value can occasionally be off by several times what they show, above all where many bands cross near an edge, as in a supercell."}, "notes": ["Each mass is that of one parabolic band with as many electrons and the same conductivity or Seebeck coefficient.", "The values without an axis are for grains of all orientations side by side.", "While one sign of carrier conducts, the coefficient depends on how the relaxation time changes with energy, and not on its length. The second set of values has scattering in proportion to the density of states, which in doped crystals missed measurements by more, nearly always falling short, and sometimes had the wrong sign.", "Doping only moves the Fermi level in the static crystal's bands, which is crude at 10²¹ per cm³. Phonon drag and polarons are left out, and whether the crystal can be so doped or so heated isn't calculated.", "The remaining notes are on the crystal's structure and ground state.", "The gap in r²SCAN is typically 20 to 30% too narrow, by our tests."], "caution": "Some of these results are doubtful; see the notes after them.", "structure": {"cell": {"a": 11.541, "b": 3.735, "c": 13.491}, "sites": [["Ca", "4c", 0.2399, 0.25, 0.1668], ["Sc", "4c", 0.0574, 0.25, 0.3879], ["Sc", "4c", 0.0857, 0.25, 0.9033], ["S", "4c", 0.0916, 0.25, 0.5748], ["S", "4c", 0.298, 0.25, 0.831], ["S", "4c", 0.3747, 0.25, 0.533], ["S", "4c", 0.4668, 0.25, 0.285]], "relaxed_in": "r²SCAN", "starting_structure": "a measured one from the Crystallography Open Database"}, "values": {"net_doping_per_cm3": [1e+18, 1e+19, 1e+20, 1e+21], "seebeck_coefficient_microvolt_per_K": {"300 K": [-452, -258, -96, -37], "600 K": [-545, -348, -166, -69], "900 K": [-607, -410, -222, -97]}, "seebeck_coefficient_with_scattering_by_density_of_states_microvolt_per_K": {"300 K": [-405, -213, -63, 25], "600 K": [-491, -295, -115, 12], "900 K": [-540, -343, -154, -6]}, "seebeck_coefficient_by_axis_microvolt_per_K": {"a": {"300 K": [-450, -256, -94, -62], "600 K": [-544, -348, -167, -92], "900 K": [-613, -416, -231, -108]}, "b": {"300 K": [-451, -258, -96, -38], "600 K": [-545, -348, -166, -71], "900 K": [-609, -411, -224, -103]}, "c": {"300 K": [-454, -260, -98, -13], "600 K": [-545, -348, -164, -40], "900 K": [-598, -400, -209, -65]}}, "conductivity_over_relaxation_time_1e18_per_ohm_m_s": {"300 K": [0.046, 0.46, 4.4, 31], "600 K": [0.043, 0.43, 4.2, 30], "900 K": [0.04, 0.4, 3.9, 29]}, "conductivity_over_relaxation_time_by_axis_1e18_per_ohm_m_s": {"a": {"300 K": [0.02, 0.2, 1.9, 15], "600 K": [0.019, 0.19, 1.8, 16], "900 K": [0.018, 0.18, 1.7, 15]}, "b": {"300 K": [0.087, 0.86, 8.2, 61], "600 K": [0.082, 0.82, 7.9, 59], "900 K": [0.076, 0.76, 7.3, 56]}, "c": {"300 K": [0.031, 0.31, 3.0, 17], "600 K": [0.029, 0.29, 2.9, 17], "900 K": [0.027, 0.27, 2.5, 15]}}, "fermi_level_above_the_conduction_band_bottom_eV": {"300 K": [-0.07, -0.01, 0.1, 0.39], "600 K": [-0.2, -0.08, 0.08, 0.37], "900 K": [-0.35, -0.17, 0.03, 0.34]}, "conductivity_mass_in_electron_masses": {"300 K": [0.61, 0.62, 0.64, 0.9], "600 K": [0.65, 0.65, 0.67, 0.92], "900 K": [0.7, 0.71, 0.73, 0.98]}, "seebeck_mass_in_electron_masses": {"300 K": [0.72, 0.72, 0.74, 1.2], "600 K": [0.74, 0.75, 0.76, 1.2], "900 K": [0.8, 0.81, 0.83, 1.2]}, "highest_power_factor_over_relaxation_time_1e10_W_per_m_K2_s": {"300 K": 4.3, "600 K": 14, "900 K": 27}, "doping_at_that_power_factor_per_cm3": {"300 K": 1e+21, "600 K": 1e+21, "900 K": 1e+21}, "seebeck_coefficient_at_that_power_factor_microvolt_per_K": {"300 K": -37, "600 K": -69, "900 K": -97}, "with_a_coefficient_of_at_least_100_microvolt_per_K": {"highest_power_factor_over_relaxation_time_1e10_W_per_m_K2_s": {"300 K": 4.2, "600 K": 12, "900 K": 27}, "doping_at_that_power_factor_per_cm3": {"300 K": 5e+19, "600 K": 2e+20, "900 K": 9e+20}, "seebeck_coefficient_at_that_power_factor_microvolt_per_K": {"300 K": -135, "600 K": -124, "900 K": -101}}, "gap_of_these_bands_eV": 2.26}, "ground_state": {"method": "r²SCAN", "program": "dft", "energy_above_hull_meV_per_atom": 0, "magnetic_order": "none"}, "notes_on_the_results": {"notes": ["The bands are r²SCAN's, corrected by a fit to HSE06's own levels at 34 k-points. Near the edges the fit misses a point that is left out of it by about 1 meV, on average.", "The bands have a gap of 2.26 eV, against a gap of 1.64 eV in r²SCAN with spin–orbit coupling.", "The sums count the calculated bands' states within 1.2 eV of the band edges, with BoltzTraP2's limit on the Fermi function's argument (fd._FD_XMAX) set to 60. For the second set, our script finds the mean squared velocity at each energy in bins of 0.005 meV, on up to eight randomly shifted k-meshes.", "BoltzTraP2 interpolated the bands from 522 k-points that symmetry leaves distinct, and misses further points near the edges by about 2 meV. The crystal's lattice planes lie up to 13.5 Å apart, so each k-point near a band edge was put on a line of 16 across the zone, at right angles to those planes. As a check, the sums were repeated with lines of half as many, and with a Fourier series that is smoother from one line to the next, each time with other random shifts. That changes the given tables of Seebeck coefficients and conductivities by 4% or less, with a coefficient's size taken as at least 86 μV/K and at most 500.", "The highest power factor is sought among the dopings of 10¹⁷ to 10²¹ per cm³ that give the coefficient the carriers' own sign, and leave the Fermi level within 0.5 eV of the gap. At 300, 600 and 900 K it is still rising at one of those limits. At 300, 600 and 900 K its coefficient is under 100 μV/K in size, so the carriers' own conduction of heat would leave a poor thermoelectric."]}, "run_times": {"this_property": ["r²SCAN+SOC single point with band energies, 5 runs (28 atoms, 20 k-points): from 22 s (bands at 4 k-points) to 1.7 min (bands at 63 k-points) on 16 vCPUs (AMD EPYC), summing to 5.1 min.", "Gaussian-process model of a hybrid's correction to the bands, 3 runs: 1 to 2 s each on 4 vCPUs (AMD EPYC), summing to 5 s.", "HSE06+SOC single point with band energies, 4 runs (28 atoms, 6 k-points, light settings): from 98 s (bands at 6 k-points) to 2.4 min (bands at 9 k-points) on 32 vCPUs (AMD EPYC), summing to 7.6 min.", "r²SCAN+SOC single point with band energies, 6 runs (28 atoms, 20 k-points, bands at 64 k-points): 3.0 to 5.2 min each on 16 vCPUs (Intel Xeon), summing to 24 min.", "BoltzTraP2, band interpolation and Boltzmann transport, 3 runs (28 atoms, 20 bands): from 12 s (275 irreducible k-points) to 20 s (522 irreducible k-points) on 4 vCPUs (AMD EPYC), summing to 46 s.", "Together these used 12 vCPU-hours."]}}